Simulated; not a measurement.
{"formula": "La2Ni4RhSi3", "space_group": "P-4m2", "property": "optical response and colour of a metal", "method": {"name": "r²SCAN", "program": "dft", "known_error": "In our tests on 21 metals, its reflectance near 633 nm missed the measured one by 4 percentage points in the median, but by 19 to 28 in copper, TiN and AuAl₂, and in an earlier test by 38 in VN."}, "notes": ["The spectrum is that of independent particles, without local fields or spin–orbit coupling. The free electrons' damping isn't calculated, but taken as 0.1 eV. The transitions between bands are smeared by 0.1 eV, and their lifetimes, which would smooth peaks and dips, are left out.", "A reflectance is a flat surface's at normal incidence, and the colour is that of its mirror reflection in daylight. They and ε are means over polarisations. The film is free-standing and has that mean ε, and the sunlight is AM1.5G. The sphere is far smaller than the wavelength, and a value for a range is a mean over photon energy.", "r²SCAN misplaces the f levels of La, so the transitions from or to them are unreliable.", "The lowest plasmon is taken as the first energy at which ε₁ rises through zero with an ε₂ under 2, or under 5 if that zero is sharp. The strongest peak of energy loss can lie far higher. Over 8 eV ε₁ often grazes zero, so the plasmon can be many eV wide, and another zero could have counted. Its energy hasn't been tested against measurement."], "values": {"unscreened_plasma_energy_of_free_electrons_eV": 3.89, "least_unscreened_plasma_energy_over_polarisations_eV": 2.18, "polarisation_of_plasmon_and_onset": "across c", "lowest_plasmon_eV": 14.64, "interband_onset_eV": null, "reflectance_percent": {"450 nm": 45, "550 nm": 49, "633 nm": 59, "650 nm": 60}, "permittivity_at_633_nm": {"ε1": -6.1, "ε2": 16}, "interband_ε2": {"0.5 eV": 75, "0.75 eV": 35, "1 eV": 26, "1.25 eV": 21, "1.5 eV": 22, "2 eV": 15, "3 eV": 11, "5 eV": 8.0}, "plasmonic_quality_−ε1/ε2_at_633_nm": 0.37, "colour_CIELAB": {"L*": 76, "a*": 7, "b*": 6, "C*": 9}, "sunlight_absorbed_by_an_opaque_piece_percent": 42, "daylight_through_a_10_nm_film_percent": 34, "width_of_hyperbolic_range_eV": 0.0, "absorption_of_a_small_sphere_in_water_um2_per_um3": {"400 to 700 nm": 19, "700 to 1350 nm": 6.0}, "mean_interband_ε2_from_800_to_2500_nm": 31}, "structure": {"cell": {"a": 4.052, "c": 9.88}, "sites": [["La", "2g", 0, 0.5, 0.2522], ["Ni", "1a", 0, 0, 0], ["Ni", "1b", 0.5, 0.5, 0], ["Ni", "2g", 0, 0.5, 0.641], ["Rh", "1c", 0.5, 0.5, 0.5], ["Si", "1d", 0, 0, 0.5], ["Si", "2g", 0, 0.5, 0.8829]], "relaxed_in": "r²SCAN", "starting_structure": "a calculated one from the Alexandria database"}, "ground_state": {"method": "r²SCAN", "program": "dft", "energy_above_hull_meV_per_atom": 126, "magnetic_order": "none"}, "notes_on_the_results": {"notes": ["The free electrons' plasma energy is 3.89 eV (4.5 across c and 2.2 along c). The plasmon is given for light polarised across c, where the crystal conducts best. That polarisation's ε₁ first rises through zero at 2.43 eV, but with an ε₂ of 11 that is too damped to count as a plasmon. The lowest zero that is sharp, or has little loss, is the plasmon at 14.64 eV.", "For light polarised across c, the ε₂ of the transitions between bands is already over 1 at 0.3 eV, the lowest energy that is looked at, so no onset is given. A clear window, in which it stays under 1 just above the plasmon, is looked for only where the plasmon lies under 5 eV.", "The absorption of a small sphere of it in water has no strong, clear peak between 0.5 and 5 eV, but rises to 53 μm² per μm³ by 5 eV. The sphere's plasmon needs ε₁ near −3.5 and a small ε₂.", "From 3.20 eV to 4.17 eV, ε₁ is negative for one polarisation and positive for another, and that is the widest of several such stretches. But to count as hyperbolic it has to be larger in size than ε₂ in both, and no such range is 0.05 eV wide. Within that stretch it comes nearest at 4.00 eV, where ε is −0.89 + 8.0i across c and 1.0 + 9.3i along c."]}, "run_times": {"this_property": ["r²SCAN single point with independent-particle optics (10 atoms, 384 k-points, 192-point k-mesh for the optics, 164 bands, k·p interpolation between the k-points): 2.2 min on 4 vCPUs (Intel Xeon)."]}}